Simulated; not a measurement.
{"formula": "NaY(BH4)4", "space_group": "C222_1", "property": "orbital make-up of the electronic states", "method": {"name": "r²SCAN, with Löwdin's projections of the states", "program": "our DFT code", "known_error": "In our tests on 61 crystals, our DFT code and VASP agreed within 0.05 eV on a centre and 1 point on a share nine times in ten, but another choice of orbitals often changes a share by 10 to 60% of itself, and typically moves a centre by 0.1 eV, or by 0.3 for an early metal's d and 0.7 for a metal's p."}, "notes": ["Our DFT code projects the states on free atoms' orbitals, made orthogonal by Löwdin's method, and our own script averages over energy, so counts and shares are approximate.", "A shell's centre is the mean energy of the middle 80% of its filled states, over all its element's atoms, and its marks are the means around their 10% and 90% points. Its count includes its share of the bonds, so a formally empty shell has one too.", "Energies are from the valence-band top, and states are counted down to −12 eV, or −17 for Y 4d and B 2p. A shell may have gaps between its marks, so its centre is a mean and needn't be a level. Weight in a distant band can pull a mark far out, and the centre too.", "The shares of the highest filled and the lowest empty state are means over any states that are degenerate with them. Those within 0.3 eV can differ, since a flatter band nearby can outweigh that state.", "The rest of the states lies in shells that aren't named, such as most elements' outer s, or in no orbital, as between the atoms. Most metals' empty p shells aren't projected on, so their neighbours' counts and shares take in part of that weight.", "The d shell of Y is wide enough to take in part of the neighbours' states, so its weight in the filled states can be too high.", "The remaining notes are on the crystal's structure and ground state.", "The gap in r²SCAN is typically 20 to 30% too narrow, by our tests."], "structure": {"cell": {"a": 8.561, "b": 12.145, "c": 9.133}, "sites": [["Na", "4a", 0.0645, 0, 0], ["Y", "4b", 0, 0.6547, 0.25], ["B", "8c", 0.0019, 0.2276, 0.9698], ["B", "8c", 0.2382, 0.4614, 0.7508], ["H", "8c", -0.0003, 0.1729, 0.4211], ["H", "8c", 0.0314, 0.3241, 0.9998], ["H", "8c", 0.102, 0.1976, 0.8807], ["H", "8c", 0.125, 0.2255, 0.5942], ["H", "8c", 0.1411, 0.4948, 0.8395], ["H", "8c", 0.1438, 0.0149, 0.7433], ["H", "8c", 0.1755, 0.466, 0.6291], ["H", "8c", 0.236, 0.1362, 0.2764]], "relaxed_in": "r²SCAN", "starting_structure": "a calculated one from the Materials Project"}, "values": {"filled_shells": {"Y 4d": {"electrons_per_atom": 1.6, "centre_eV": -1.79, "lower_mark_eV": -6.0, "upper_mark_eV": -0.7}, "B 2p": {"electrons_per_atom": 2.7, "centre_eV": -0.87, "lower_mark_eV": -1.6, "upper_mark_eV": -0.2}, "H 1s": {"electrons_per_atom": 1.0, "centre_eV": -2.0, "lower_mark_eV": -6.2, "upper_mark_eV": -0.2}}, "shares_within_0.3_eV_of_the_valence_band_top_percent": {"H 1s": 51, "B 2p": 47, "Y 4d": 1, "the rest": 1}, "shares_within_0.3_eV_of_the_conduction_band_bottom_percent": {"Y 4d": 54, "B 2p": 18, "H 1s": 15, "the rest": 13}, "shares_of_the_highest_filled_state_percent": {"H 1s": 50, "B 2p": 48, "Y 4d": 1, "the rest": 2}, "shares_of_the_lowest_empty_state_percent": {"Y 4d": 49, "B 2p": 18, "H 1s": 15, "the rest": 18}}, "ground_state": {"method": "r²SCAN", "program": "our DFT code", "energy_above_hull_meV_per_atom": 14, "magnetic_order": "none"}, "run_times": {"this_property": ["Our DFT code, r²SCAN single point with density of states (44 atoms, 48 k-points, 384-point k-mesh for the density of states): 49 s on 16 vCPUs (AMD EPYC)."]}}